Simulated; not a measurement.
{"material": "ZrO2 with Y on 3.12% of the cation sites and V on 3.12% of the cation sites, stress-free", "wanted": "its permittivity, stiffness and piezoelectric constants", "series": ["ZrO2 with 1 Y on cation sites and 1 X on cation sites, in a cell of 32 formula units, stress-free: the element X changes", "Fluorite oxides with 1 Y on cation sites and 1 V on cation sites, in a cell of 32 formula units, stress-free: the host changes", "ZrO2 with 1 X on cation sites and 1 V on cation sites, in a cell of 32 formula units, stress-free: the element X changes", "ZrO2 with n Y on cation sites and n V on cation sites, in a cell of 32 formula units, stress-free: the number n changes"], "method": "Plane-wave PAW DFT in our DFT code, at 0 K, in a neutral periodic cell of 32 formula units, Zr30YVO64, with a smooth cutoff centred at 570 eV (510 in HSE06). Structures were searched with the learned potential PET-MAD, and relaxed on the forces of r²SCAN+rVV10. The cations are in one fixed quasi-random arrangement. The search for the tetragonal phase leans against forms in which Hf and Zr lose their eighth bond, so such a form can lie lower. The cell's edges are relaxed and its angles held, but for the monoclinic one. Values in r²SCAN, PBEsol, LDA and HSE06 are each relaxed again in that functional, on its own lattice. Gaps are between the last filled and the first empty level on four k-points that include Γ, after a search for lower electronic states. Optical permittivities and Born charges are by perturbation theory, on k-points that our DFT code refines. The ions' harmonic response, the stiffness and the Berry phases are by finite differences on the k-point (¼, ¼, ¼), and in HSE06 on those four points.", "definitions": "Permittivities are relative and at fixed strain, stiffnesses are at fixed field, and piezoelectric constants are the proper ones. All are those of one domain, with no part from moving walls, hopping defects or a change of phase. Axes 1, 2 and 3 are x, y and z, which lie along or near each cell's a, b and c. In the polar phase a is the long axis, and c points along the polarisation as counted from the fluorite structure. The tetragonal phase has a cell like the fluorite's, and its fourfold axis is that of its largest shift, which is usually a. d33f is along c, with the plane across it clamped. A mean is a third of the trace. The effective polar frequency is that at which one vibration with all the Born charges' strength would give the ions' part of the permittivity. The shifts are means along axis 3, for a field or a strain along it, and linearity is tested only there. Coordinations are Hoppe's effective ones.", "known_errors": ["Mean errors of r²SCAN+rVV10 against measurements at room temperature, with marks that were set beforehand: monoclinic and polar fluorites' static permittivity, 17% on 4 values (mark 25%); bulk yttria-stabilised zirconia's static permittivity, 21% on 4 values (mark 20%) and 44% on 1 change with doping, which misses; doped tetragonal and cubic films' static permittivity, 41% on 6 values (mark 25%), which misses; yttria-stabilised zirconia's optical permittivity, 9% on 1 value (mark 10%).", "For HfO2 and its alloys alone, the sizes were off by these amounts: static permittivity −31 to +145% (8 values).", "For ZrO2 and its alloys alone, the sizes were off by these amounts: static permittivity −11 to +27% (6 values); optical permittivity +9% (1 value).", "Laboratories differ by up to about half on these permittivities. Stiffnesses, piezoelectric constants, strained films and uncompensated vacancies weren't checked against measurements.", "Against denser k-meshes, in one or two doped cells, the semilocal permittivities, stiffnesses and e33 moved by 0.2% at most, and the shears' e by under 2%, but the one k-point splits tetragonal HfO2's two equal principal values by up to 6%.", "In 16 polar cells VASP, along our DFT code's patterns of shifts, differed on average by 2.9% in the ions' part of ε33, 3.7% in e33 and 0.6% in C33.", "In 3 doped hafnias, the standard deviation between two or three quasi-random arrangements was 0 to 2% in the monoclinic phase's mean static permittivity, 1 to 5% in the polar one's, 18 to 39% in the tetragonal one's and 7 to 43% in e33.", "In 5 doped zirconias, the standard deviation between two or three quasi-random arrangements was 0 to 1% in the monoclinic phase's mean static permittivity, 1 to 10% in the polar one's, 2 to 7% in the tetragonal one's and 3 to 32% in e33."], "phases": {"polar orthorhombic (Pca2₁)": {"mean_static_permittivity": {"r²SCAN+rVV10": 27.6, "r²SCAN": 28.2, "PBEsol": 29.5, "LDA": 27.7, "HSE06": 27.1}, "static_permittivity_11_22_33": {"r²SCAN+rVV10": [23.2, 29.6, 29.9], "r²SCAN": [22.9, 30.9, 30.7], "PBEsol": [25.8, 31.7, 31.2], "LDA": [24.9, 29.1, 29.0], "HSE06": [21.8, 29.8, 29.6]}, "mean_optical_permittivity": {"r²SCAN+rVV10": 5.12, "r²SCAN": 5.08, "PBEsol": 5.6, "LDA": 5.6, "HSE06": 4.7}, "e33_C_per_m2": {"r²SCAN+rVV10": -1.81, "r²SCAN": -1.62, "PBEsol": -1.72, "LDA": -1.95, "HSE06": -1.52}, "e31_C_per_m2": {"r²SCAN+rVV10": -2.2, "r²SCAN": -2.36, "PBEsol": -2.2, "LDA": -1.84, "HSE06": -2.39}, "e32_C_per_m2": {"r²SCAN+rVV10": -2.1, "r²SCAN": -2.01, "PBEsol": -2.05, "LDA": -2.04, "HSE06": -1.86}, "e15_C_per_m2": {"r²SCAN+rVV10": -0.38, "r²SCAN": -0.45, "PBEsol": -0.39, "LDA": -0.23, "HSE06": -0.49}, "e24_C_per_m2": {"r²SCAN+rVV10": 0.74, "r²SCAN": 0.74, "PBEsol": 0.78, "LDA": 0.76, "HSE06": 0.64}, "d33_pm_per_V": {"r²SCAN+rVV10": -2.6, "r²SCAN": -2.0, "PBEsol": -2.4, "LDA": -3.4, "HSE06": -1.8}, "d31_pm_per_V": {"r²SCAN+rVV10": -4.8, "r²SCAN": -6.3, "PBEsol": -5.1, "LDA": -2.9, "HSE06": -6.9}, "d32_pm_per_V": {"r²SCAN+rVV10": -3.3, "r²SCAN": -2.9, "PBEsol": -3.3, "LDA": -3.3, "HSE06": -2.3}, "d15_pm_per_V": {"r²SCAN+rVV10": -5.1, "r²SCAN": -6.8, "PBEsol": -5.4, "LDA": -2.8, "HSE06": -7.9}, "d24_pm_per_V": {"r²SCAN+rVV10": 9.3, "r²SCAN": 9.5, "PBEsol": 10.6, "LDA": 9.7, "HSE06": 8.0}, "d33f_pm_per_V": {"r²SCAN+rVV10": -4.96, "r²SCAN": -4.42, "PBEsol": -4.87, "LDA": -5.39, "HSE06": -4.02}, "C11_C22_C33_GPa": {"r²SCAN+rVV10": [322, 369, 364], "r²SCAN": [299, 369, 367], "PBEsol": [312, 356, 352], "LDA": [353, 372, 361], "HSE06": [291, 383, 380]}, "C23_C13_C12_GPa": {"r²SCAN+rVV10": [122, 96, 123], "r²SCAN": [123, 89, 114], "PBEsol": [120, 98, 122], "LDA": [125, 113, 140], "HSE06": [126, 84, 113]}, "C44_C55_C66_GPa": {"r²SCAN+rVV10": [81, 76, 111], "r²SCAN": [79, 67, 104], "PBEsol": [75, 72, 106], "LDA": [80, 82, 117], "HSE06": [81, 63, 103]}, "Hill_bulk_and_shear_moduli_GPa": {"r²SCAN+rVV10": [192, 99], "r²SCAN": [186, 95], "PBEsol": [188, 94], "LDA": [204, 101], "HSE06": [186, 95]}, "gap_eV": {"r²SCAN+rVV10": 2.05, "r²SCAN": 2.14, "PBEsol": 1.76, "LDA": 1.68, "HSE06": 3.51}, "lattice_constants_A": {"r²SCAN+rVV10": [5.293, 5.062, 5.088], "r²SCAN": [5.312, 5.074, 5.102], "PBEsol": [5.276, 5.051, 5.076], "LDA": [5.227, 5.016, 5.036], "HSE06": [5.298, 5.059, 5.089]}, "what_explains_them_in_r²SCAN+rVV10": {"volume_per_cation_site_A3": 34.08, "density_g_per_cm3": 5.939, "by_element": {"Y": {"coordination": 6.8, "bond_A": 2.261, "bader_charge_e": 2.25, "mean_born_charge_e": 4.07, "shift_against_O_pm_per_MV_per_cm": 1.12, "shift_against_O_pm_per_percent_of_strain": -1.86}, "Zr": {"coordination": 6.6, "bond_A": 2.141, "bader_charge_e": 2.69, "mean_born_charge_e": 5.39, "shift_against_O_pm_per_MV_per_cm": 1.02, "shift_against_O_pm_per_percent_of_strain": -1.28}, "V": {"coordination": 4.8, "bond_A": 1.845, "bader_charge_e": 2.36, "mean_born_charge_e": 5.69, "shift_against_O_pm_per_MV_per_cm": 0.83, "shift_against_O_pm_per_percent_of_strain": -1.1}, "O": {"coordination": 3.3, "bond_A": 2.127, "bader_charge_e": -1.33, "mean_born_charge_e": -2.68}}, "largest_shear_stress_that_the_held_shape_leaves_GPa": 0.6, "anions'_mean_polar_shift_A": 0.263, "effective_polar_frequency_per_cm": 290, "ions'_part_of_the_permittivity_33": {"linear": 24.9, "between fields of ±1 MV/cm": 24.9}, "with_the_ions_clamped": {"e33_C_per_m2": 0.64, "C33_GPa": 424}, "ions'_part_of_e33_C_per_m2": {"linear": -2.45, "between strains of ±0.5%": -2.45}}}, "tetragonal (P4₂/nmc)": {"mean_static_permittivity": {"r²SCAN+rVV10": 41.0, "r²SCAN": 46.3, "PBEsol": 43.7, "LDA": 33.2, "HSE06": 43.8}, "static_permittivity's_principal_values": {"r²SCAN+rVV10": [20.5, 50.2, 52.4], "r²SCAN": [20.2, 58.2, 60.4], "PBEsol": [22.4, 52.7, 55.9], "LDA": [26.9, 36.3, 36.5], "HSE06": [20.7, 54.4, 56.4]}, "mean_optical_permittivity": {"r²SCAN+rVV10": 5.12, "r²SCAN": 5.09, "PBEsol": 5.61, "LDA": 5.64, "HSE06": 4.74}, "Hill_bulk_and_shear_moduli_GPa": {"r²SCAN+rVV10": [189, 67]}, "gap_eV": {"r²SCAN+rVV10": 2.97, "r²SCAN": 2.98, "PBEsol": 2.65, "LDA": 2.6, "HSE06": 4.36}, "lattice_constants_A": {"r²SCAN+rVV10": [5.198, 5.093, 5.087], "r²SCAN": [5.226, 5.103, 5.098], "PBEsol": [5.174, 5.082, 5.075], "LDA": [5.049, 5.077, 5.048], "HSE06": [5.203, 5.086, 5.082]}, "share_of_Hf_and_Zr_with_eight_bonds_of_those_that_vacancies_allow": {"r²SCAN+rVV10": 1.0, "r²SCAN": 1.0, "PBEsol": 1.0, "LDA": 1.0, "HSE06": 1.0}, "what_explains_them_in_r²SCAN+rVV10": {"volume_per_cation_site_A3": 33.67, "density_g_per_cm3": 6.012, "by_element": {"Y": {"coordination": 7.8, "bond_A": 2.305, "bader_charge_e": 2.26, "mean_born_charge_e": 4.03, "shift_against_O_pm_per_MV_per_cm": 1.47}, "Zr": {"coordination": 6.6, "bond_A": 2.152, "bader_charge_e": 2.7, "mean_born_charge_e": 5.46, "shift_against_O_pm_per_MV_per_cm": 1.91}, "V": {"coordination": 4.0, "bond_A": 1.74, "bader_charge_e": 2.32, "mean_born_charge_e": 4.8, "shift_against_O_pm_per_MV_per_cm": 0.33}, "O": {"coordination": 3.2, "bond_A": 2.129, "bader_charge_e": -1.34, "mean_born_charge_e": -2.7}}, "anions'_mean_tetragonal_shift_along_a_b_c_A": [0.26, 0.08, 0.04], "effective_polar_frequency_per_cm": 230, "ions'_part_of_the_permittivity_33": {"linear": 47.1, "between fields of ±1 MV/cm": 47.1}}}, "monoclinic (P2₁/c)": {"mean_static_permittivity": {"r²SCAN+rVV10": 21.1, "r²SCAN": 21.2, "PBEsol": 22.1, "LDA": 20.8, "HSE06": 20.5}, "static_permittivity's_principal_values": {"r²SCAN+rVV10": [16.7, 22.2, 24.2], "r²SCAN": [17.0, 22.1, 24.6], "PBEsol": [17.6, 23.2, 25.6], "LDA": [16.6, 22.0, 24.0], "HSE06": [16.6, 21.2, 23.9]}, "mean_optical_permittivity": {"r²SCAN+rVV10": 4.96, "r²SCAN": 4.91, "PBEsol": 5.4, "LDA": 5.44, "HSE06": 4.55}, "Hill_bulk_and_shear_moduli_GPa": {"r²SCAN+rVV10": [155, 82]}, "gap_eV": {"r²SCAN+rVV10": 2.06, "r²SCAN": 2.12, "PBEsol": 1.76, "LDA": 1.68, "HSE06": 3.45}, "lattice_constants_A": {"r²SCAN+rVV10": [5.318, 5.134, 5.215], "r²SCAN": [5.362, 5.159, 5.204], "PBEsol": [5.315, 5.13, 5.198], "LDA": [5.234, 5.08, 5.179], "HSE06": [5.351, 5.153, 5.18]}, "what_explains_them_in_r²SCAN+rVV10": {"angles_deg": [90.0, 90.0, 99.0], "volume_per_cation_site_A3": 35.16, "density_g_per_cm3": 5.757, "by_element": {"Y": {"coordination": 6.8, "bond_A": 2.251, "bader_charge_e": 2.24, "mean_born_charge_e": 3.99, "shift_against_O_pm_per_MV_per_cm": 0.48}, "Zr": {"coordination": 6.6, "bond_A": 2.139, "bader_charge_e": 2.68, "mean_born_charge_e": 5.32, "shift_against_O_pm_per_MV_per_cm": 0.61}, "V": {"coordination": 4.4, "bond_A": 1.831, "bader_charge_e": 2.36, "mean_born_charge_e": 5.62, "shift_against_O_pm_per_MV_per_cm": 0.93}, "O": {"coordination": 3.3, "bond_A": 2.126, "bader_charge_e": -1.33, "mean_born_charge_e": -2.64}}, "largest_shear_stress_that_the_held_shape_leaves_GPa": 1.1, "effective_polar_frequency_per_cm": 338, "ions'_part_of_the_permittivity_33": {"linear": 17.1, "between fields of ±1 MV/cm": 17.1}}}}, "changes": {"from": "ZrO2, stress-free", "the polar phase's mean static permittivity": {"r²SCAN+rVV10": 2.6, "r²SCAN": 2.4, "PBEsol": 3.1, "LDA": 3.2, "HSE06": 2.3, "methods_agree_on_the_sign": "yes"}, "the polar phase's e33, in C/m²": {"r²SCAN+rVV10": -0.15, "r²SCAN": -0.14, "PBEsol": -0.16, "LDA": -0.17, "HSE06": -0.11, "methods_agree_on_the_sign": "yes"}, "the polar phase's d33 with its plane clamped, in pm/V": {"r²SCAN+rVV10": -0.53, "r²SCAN": -0.52, "PBEsol": -0.58, "LDA": -0.63, "HSE06": -0.46, "methods_agree_on_the_sign": "yes"}, "the tetragonal phase's mean static permittivity": {"r²SCAN+rVV10": -7.7, "r²SCAN": -10.5, "PBEsol": -7.8, "LDA": -7.0, "HSE06": -8.5, "methods_agree_on_the_sign": "yes"}, "the monoclinic phase's mean static permittivity": {"r²SCAN+rVV10": 1.3, "r²SCAN": 1.1, "PBEsol": 1.5, "LDA": 1.3, "HSE06": 1.3, "methods_agree_on_the_sign": "yes"}}, "r²SCAN+rVV10_structure_of_the_polar_phase": {"cell_A": [[10.585, 0.0, 0.0], [0.0, 10.125, 0.0], [0.0, 0.0, 10.177]], "fractional_positions": {"Y": "0.9859 0.9919 0.9996", "Zr": "0.9840 0.9912 0.4992; 0.0169 0.7576 0.7482; 0.0136 0.7587 0.2492; 0.9813 0.4922 0.9955; 0.9904 0.4897 0.4975; 0.0143 0.2552 0.7456; 0.0153 0.2585 0.2481; 0.7651 0.9882 0.7508; 0.7639 0.9965 0.2503; 0.7371 0.7589 0.0083; 0.7343 0.7619 0.4982; 0.7659 0.4913 0.2506; 0.7287 0.2590 0.9998; 0.7385 0.2611 0.5068; 0.4863 0.9903 0.0004; 0.4859 0.9957 0.5013; 0.5084 0.7556 0.7455; 0.5148 0.7582 0.2502; 0.4819 0.4890 0.0039; 0.4845 0.4951 0.5013; 0.5122 0.2554 0.7551; 0.5166 0.2589 0.2559; 0.2634 0.9890 0.7531; 0.2652 0.9913 0.2489; 0.2342 0.7563 0.0002; 0.2339 0.7587 0.4975; 0.2641 0.4897 0.7497; 0.2645 0.4904 0.2504; 0.2312 0.2575 0.0029; 0.2379 0.2556 0.4990", "V": "0.7799 0.5013 0.7371", "O": "0.8610 0.8450 0.8697; 0.8849 0.8538 0.6224; 0.8639 0.8590 0.3756; 0.8762 0.8490 0.1295; 0.9336 0.5834 0.8075; 0.8166 0.5879 0.5826; 0.9311 0.5931 0.3262; 0.8162 0.5891 0.0713; 0.8429 0.3718 0.8607; 0.8926 0.3576 0.6191; 0.8649 0.3572 0.3725; 0.8843 0.3561 0.1182; 0.9246 0.0955 0.8133; 0.8167 0.0898 0.5708; 0.9335 0.0914 0.3214; 0.8104 0.0953 0.0779; 0.6145 0.8731 0.8740; 0.6345 0.8936 0.6242; 0.6142 0.8923 0.3760; 0.6334 0.8933 0.1256; 0.6916 0.6188 0.8110; 0.5687 0.6607 0.5696; 0.6835 0.6584 0.3227; 0.5694 0.6562 0.0716; 0.5933 0.3712 0.8927; 0.6546 0.3986 0.6483; 0.6172 0.3951 0.3866; 0.6335 0.3924 0.1338; 0.6754 0.1457 0.8297; 0.5695 0.1641 0.5741; 0.6815 0.1601 0.3291; 0.5647 0.1551 0.0809; 0.3647 0.8527 0.8740; 0.3854 0.8572 0.6244; 0.3648 0.8573 0.3747; 0.3876 0.8559 0.1242; 0.4359 0.5894 0.8227; 0.3187 0.5948 0.5741; 0.4328 0.5913 0.3231; 0.3161 0.5910 0.0740; 0.3543 0.3572 0.8741; 0.3921 0.3596 0.6253; 0.3662 0.3580 0.3766; 0.3828 0.3534 0.1272; 0.4306 0.0878 0.8239; 0.3198 0.0923 0.5755; 0.4319 0.0922 0.3256; 0.3170 0.0874 0.0700; 0.1201 0.8856 0.8692; 0.1349 0.8923 0.6224; 0.1136 0.8928 0.3741; 0.1397 0.8854 0.1285; 0.1802 0.6512 0.8239; 0.0675 0.6575 0.5703; 0.1810 0.6568 0.3219; 0.0615 0.6594 0.0671; 0.1058 0.3867 0.8738; 0.1407 0.3911 0.6228; 0.1163 0.3921 0.3740; 0.1333 0.4007 0.1238; 0.1783 0.1530 0.8247; 0.0694 0.1576 0.5700; 0.1842 0.1584 0.3228; 0.0718 0.1665 0.0793"}}, "run_times": ["one phase's search with PET-MAD, and its r²SCAN+rVV10 relaxations in our DFT code, 6 runs (96 atoms): 151 to 412 s each on 8 vCPUs (Intel Xeon).", "r²SCAN+rVV10 relaxations and responses to fields and strains, for 3 phases, in our DFT code (96 atoms): 4,692 s on 16 vCPUs (Intel Xeon).", "the phases relaxed again in r²SCAN, in our DFT code, with steps from PET-MAD (96 atoms): 164 s on 8 vCPUs (Intel Xeon).", "r²SCAN relaxations and responses to fields and strains, for 3 phases, in our DFT code (96 atoms): 2,358 s on 16 vCPUs (Intel Xeon).", "the phases relaxed again in PBEsol, in our DFT code, with steps from PET-MAD (96 atoms): 127 s on 8 vCPUs (Intel Xeon).", "PBEsol relaxations and responses to fields and strains, for 3 phases, in our DFT code (96 atoms): 1,457 s on 16 vCPUs (Intel Xeon).", "the phases relaxed again in LDA, in our DFT code, with steps from PET-MAD (96 atoms): 283 s on 8 vCPUs (Intel Xeon).", "LDA relaxations and responses to fields and strains, for 3 phases, in our DFT code (96 atoms): 1,497 s on 16 vCPUs (Intel Xeon).", "HSE06 relaxations and responses to fields and strains, for 3 phases, in our DFT code (96 atoms): 12,965 s on 16 vCPUs (AMD EPYC)."]}